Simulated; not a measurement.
{"formula": "PbYCuS3", "space_group": "Pnma", "property": "Bader charges", "method": {"name": "r²SCAN, with Bader's analysis of the density", "program": "our DFT code", "known_error": "In our tests on over 100 crystals, our DFT code's and VASP's mean charges of an element differed by 0.01 e in the median, and by about 0.3 e at most, in perchlorates, where our DFT code's match a calculation with all the electrons."}, "notes": ["A Bader charge is not an oxidation state: in a salt it's usually smaller, and in an alloy it also counts how the atoms share the space.", "Our own script averages the atoms' charges, and gives any maximum of the density on a bond between two like atoms of a non-metal or metalloid to those atoms.", "The values leave out spin–orbit coupling.", "The remaining notes are on the crystal's structure and ground state.", "r²SCAN puts Cu's and Ag's filled d levels too high, so such a compound's gap is typically 0.6 to 1.1 eV too narrow, and can close.", "With spin–orbit coupling a gap in r²SCAN is usually too narrow, so it needn't be nearer the real one than the gap without."], "values": {"mean_charges_e": {"Pb": 1.17, "Y": 2.0, "Cu": 0.41, "S": -1.19}, "mean_basin_volumes_Å3": {"Pb": 23.6, "Y": 14.2, "Cu": 13.0, "S": 26.6}}, "structure": {"cell": {"a": 10.284, "b": 3.919, "c": 12.97}, "sites": [["Pb", "4c", 0.2187, 0.25, -0.0005], ["Y", "4c", 0.4801, 0.25, 0.2399], ["Cu", "4c", 0.2672, 0.25, 0.7213], ["S", "4c", 0.0947, 0.25, 0.6082], ["S", "4c", 0.2347, 0.25, 0.3256], ["S", "4c", 0.4532, 0.25, 0.6189]], "relaxed_in": "r²SCAN", "starting_structure": "a calculated one from the Materials Project"}, "ground_state": {"method": "r²SCAN", "program": "our DFT code", "energy_above_hull_meV_per_atom": 0, "magnetic_order": "none"}, "run_times": {"this_property": ["Our DFT code, r²SCAN single point with Bader charges (24 atoms, 84 k-points): 22 s on 16 vCPUs (AMD EPYC)."]}}